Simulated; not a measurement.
{"formula": "K3PmTb2Te6", "space_group": "C2/m", "property": "refractive index and optical absorption", "method": {"name": "r²SCAN+rVV10 by independent particles, moved to HSE06's gap, without excitons, local fields, phonons or spin–orbit coupling", "program": "our DFT code", "known_error": "We have no test with 4f electrons held in the core, and in our tests on 54 other crystals with direct gaps over 1.2 eV, it missed the refractive index measured below the gap by 3% on average."}, "notes": ["If p, d or f levels of Te form a band edge, spin–orbit coupling mixes them, which can brighten a weak or forbidden transition, though not one that parity forbids, and can shrink the spread between polarisations. The 4f electrons of Pm and Tb are held in the core, so every transition from or to them is missing, and the real crystal can absorb light below these onsets.", "The onsets share the error of HSE06's gap. In our tests on six semiconductors with 4f electrons in the core, HSE06's gap was narrower than the measured one, mostly an edge of absorption, by 0.35 eV on average and by up to 0.6.", "Coordinates of k are in the reciprocal axes of the conventional cell.", "The remaining notes are on the crystal's structure and ground state.", "Pm and Tb are calculated as trivalent, with their 4f electrons held in the core, so those moments and levels are left out. Their PAW files are pslibrary's, regenerated with an added f projector that was set by agreement with VASP.", "The gap in r²SCAN+rVV10 is typically 20 to 30% too narrow, by our tests.", "With spin–orbit coupling a gap in r²SCAN+rVV10 is usually too narrow, so it needn't be nearer the real one than the gap without.", "The ground state's values with spin–orbit coupling are our DFT code's without it, plus the changes that VASP finds in r²SCAN, since our DFT code can't add it with our PAW files that hold 4f electrons in the core."], "caution": "Some of these results are doubtful; see the notes after them.", "values": {"refractive_index_at_long_wavelengths": 2.5, "electronic_permittivity": 6.27, "refractive_index_at_589_nm": 2.82, "refractive_index_at_589_nm_by_polarisation": {"perpendicular to the ab plane": 2.59, "along b": 2.92, "along a": 2.92}, "birefringence_at_long_wavelengths": 0.18, "birefringence_at_589_nm": 0.33, "abbe_number": null, "onset_of_direct_absorption_at_1_per_μm_eV": 2.79, "onset_above_band_gap_eV": 0.91, "onset_of_direct_absorption_at_10_per_μm_eV": 2.88, "direct_absorption_at_589_nm_per_μm": 0, "efficiency_of_an_ideal_solar_cell_0.5_μm_thick_by_direct_absorption_percent": 4.7}, "structure": {"cell": {"a": 7.79, "b": 13.493, "c": 8.511, "beta": 107.77}, "sites": [["K", "2a", 0, 0, 0], ["K", "4g", 0, 0.3351, 0], ["Pm", "2d", 0, 0.5, 0.5], ["Tb", "4h", 0, 0.1669, 0.5], ["Te", "4i", 0.2327, 0, 0.7135], ["Te", "8j", 0.2406, 0.3308, 0.7141]], "relaxed_in": "r²SCAN+rVV10", "starting_structure": "a calculated one from the Alexandria database"}, "ground_state": {"method": "r²SCAN+rVV10", "program": "our DFT code", "energy_above_hull_meV_per_atom": 1, "magnetic_order_without_4f_moments": "none"}, "notes_on_the_results": {"notes": ["Every transition is moved up by 0.41 eV, which makes the least direct gap 2.53 eV, as in HSE06. The band gap in HSE06 is 1.88 eV, and without phonons nothing is absorbed between the two.", "The transition across r²SCAN+rVV10's least direct gap, at a point near k = (0, 0.84, 0), is forbidden or nearly so: its Kane energy 2|p|²/m is under 0.01 eV. The first transition at that point whose mean Kane energy is 1 eV or more lies 0.45 eV higher.", "Some polarisation reaches 1 per μm at 2.78 eV, and at 2.89 eV all of them do, a spread of 0.11 eV. The first polarisation lies along a and the last perpendicular to the ab plane, 89° apart.", "Up to 10 eV, the mean ε₂, smoothed by 0.1 eV, has peaks of 12 at 3.2 eV and 9.4 at 5.3 eV.", "The mean index rises by 0.4030 from 656 to 486 nm, for an Abbe number of 4.5, which doesn't count, since the crystal absorbs at or near those wavelengths.", "Sunlight (AM1.5G) offers 17.5 mA/cm² above the band gap of 1.88 eV, of which a film 500 nm thick on a mirror, with no reflection at its front, absorbs 3.3 by direct transitions. With only the radiative loss of a perfect absorber with that gap, a film's efficiency would be 4.7%. With so indirect a gap a real film also absorbs with a phonon's help, as silicon does, and could be far more efficient.", "Spin–orbit coupling, which is left out, narrows the least direct gap by an estimated 0.13 eV, and may move the onsets by as much.", "The remaining notes are on the crystal's structure and ground state.", "The ground state's band edges weren't searched for again with spin–orbit coupling, so its gap with that may be too wide."]}, "run_times": {"this_property": ["Our DFT code, HSE06 single point with band energies (12 atoms, 3×3×3 k-mesh, bands at 8 k-points): 4.4 min on 16 vCPUs (Intel Xeon).", "Our DFT code, r²SCAN+rVV10 single point with independent-particle optics (12 atoms, 45 k-points, 166 bands, k·p interpolation between the k-points): 4.7 min on 4 vCPUs (Intel Xeon).", "Our DFT code, r²SCAN+rVV10 single point with independent-particle optics (12 atoms, 45 k-points, 1 k-point for the optics, 40 empty bands): 82 s on 4 vCPUs (Intel Xeon).", "Together these used 95 vCPU-minutes."]}}